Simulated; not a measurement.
{"formula": "Y2MgS4", "space_group": "Fd-3m", "property": "point defect", "of": {"defect": "Li on Mg's site"}, "method": {"name": "r²SCAN supercell at one k-point, searched from several starting structures in PBEsol, corrected for its size, and set against HSE06's band edges", "program": "VASP 6.6.1, with our DFT code for the band edges and the permittivity, and pydefect 0.10.1 for the correction", "known_error": "Twenty-four acceptors' levels were 0.26 eV from measured ones on average, and mostly too deep; formation energies were 0.5 eV off for Schottky and Frenkel pairs, nearly all in halides, and a like calculation of neutral oxygen vacancies was 0.8 eV off."}, "notes": ["The remaining notes are on the crystal's structure and ground state.", "The gap in r²SCAN is typically 20 to 30% too narrow, by our tests."], "caution": "Some of these results are doubtful; see the notes after them.", "structure": {"origin_choice": 2, "cell": {"a": 11.141}, "sites": [["Y", "16c", 0, 0, 0], ["Mg", "8b", 0.375, 0.375, 0.375], ["S", "32e", 0.2456, 0.2456, 0.2456]], "relaxed_in": "r²SCAN", "starting_structure": "a calculated one from the Materials Project"}, "values": {"host_band_gap_eV": 2.78, "stable_charges": [3, -1], "further_charges_may_be_stable": true, "transition_levels": [{"charges": "+3/-1", "above_valence_band_eV": 0.32, "below_conduction_band_eV": 2.47}], "formation_energy_with_fermi_level_at_valence_band_top_eV": {"+3": 0.49, "+2": 1.19, "+1": 1.81, "-1": 1.75}, "formation_energy_with_fermi_level_in_mid_gap_eV": 0.36, "growth_for_these_energies": {"favours_the_defect": "most", "chemical_potentials_from_elements_at_0_K_eV": {"Li": -2.47, "Mg": -3.35}, "in_equilibrium_with": ["the phases into which the crystal would decompose, in its place", "elemental S", "solid MgS from the Materials Project", "solid Y₂S₃ (structure by analogy)", "solid LiYS₂ from the Materials Project"]}}, "ground_state": {"method": "r²SCAN", "program": "our DFT code", "energy_above_hull_meV_per_atom": 11, "magnetic_order": "none"}, "notes_on_the_results": {"notes": ["Charges from +3 to −1 were calculated, in a supercell of 56 atoms whose images lie 11.1 Å apart. There, at one mean-value k-point, away from Γ, VASP relaxed 20 defect structures with PBEsol, and then, with r²SCAN, the best at each charge that the defect held. A relaxation stops, often at its first step in the second functional, once it is predicted to gain under 4 meV more in the first or 8 meV in the second, and that gain is counted. One that runs out of steps may have up to 50 meV left. The size correction (after Kumagai and Oba) uses a static permittivity of 11.8.", "Aligned by the mean electrostatic potential, HSE06's valence-band top lies 0.40 eV below r²SCAN's, and its conduction-band bottom 0.10 eV above r²SCAN's, whose gap is 2.28 eV with the supercell's settings. Unless it is said below, a deep level stays put while those edges move, so its depth changes by that edge's shift.", "The level (+3/−1) is where those two charges cross, but the charge 0 may be stable between them, since the search for a trapped hole found only one that has at most a quarter of its orbital on any one atom, and whose depth this method can't give. Such a carrier can still be a small polaron that one atom shares with its neighbours. By r²SCAN or r²SCAN+rVV10, with the self-interaction taken out, most that we examined had over two thirds of their orbital on seven atoms. The charge of +3 may not be stable at all, since the state at a charge of 0 may lie lower.", "At a charge of −1, it has 4 S at 2.52 to 2.61 Å, where Mg had 4 S at 2.50 Å. At a charge of +3, it has 6 S at 2.35 to 2.85 Å, where Mg had 4 S at 2.50 Å, and lies 2.0 Å off the site, and one S atom has moved 2.4 Å off its site, and two S have formed a bond of 2.09 Å.", "At a charge of +1 it or the atoms near it can rearrange, but the best such structure that was found misses being stable by 0.70 eV where it comes nearest: it has 4 S at 2.35 to 2.66 Å, where Mg had 4 S at 2.50 Å, and lies 0.8 Å off the site, and one S atom has moved 1.6 Å off its site, and two S have formed a bond of 2.11 Å.", "These energies put the crystal 11 meV per atom above its competing phases of other formulas, which is within the functional's error, so it is taken as level with them, which narrows the chemical potentials' range or fixes them.", "These further numbers aren't settled. By r²SCAN's own states, at +3, +2, +1 and −1, (+3/−1) lies 0.31 eV above the valence-band top. At a charge of 0 the search for a trapped hole found one that is bound by 0.38 eV, but only 18% of it lies on its leading atom. The distortion that traps the hole costs 0.27 eV, so that its light would peak at 2.14 eV.", "With the Fermi level less than 1.03 eV below the conduction-band bottom its energy is below zero, so it would form until it had pushed the Fermi level back.", "At a charge of +3 it has moved so far that it is really an interstitial beside a vacancy. This Li has no valence electron left to give once the defect's charge is −1, so at +3 the further holes are on the host's atoms. Only the nearest neighbours are listed, so longer bonds may be left out. HSE06 often makes so wide a gap too narrow, by a few tenths of an eV or, in the widest, by over 2 eV, so levels may lie further from one edge or both than is given, and one just inside the true gap may be missed. The edges' error also passes into the formation energies of charged states, and of those with a shallow or localised carrier."]}, "run_times": {"this_property": ["Our DFT code, r²SCAN single point (14 atoms, 3×3×3 k-mesh): 5 s on 4 vCPUs (Intel Xeon).", "Our DFT code, HSE06 single point (14 atoms, 3×3×3 k-mesh): 12 s on 16 vCPUs (AMD EPYC).", "Our DFT code, r²SCAN single point with band energies (14 atoms, 4×4×4 k-mesh, bands at 4 k-points): 7 s on 4 vCPUs (Intel Xeon).", "Our DFT code, r²SCAN DFPT Γ-point phonons, permittivity and Born charges with their ground state (14 atoms, 4×4×4 k-mesh, further k-points of its own for the field's response): 35 s on 16 vCPUs (AMD EPYC).", "pydefect, finite-size charge corrections, 24 runs: 2 to 4 s each on 4 vCPUs (AMD EPYC), summing to 71 s.", "Its runs, timed or not, include those on the perfect crystal, and any on an element, but not those behind its hull of competing phases."]}}